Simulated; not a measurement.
{"formula": "PtTeCl2", "space_group": "P-1", "property": "effective masses", "method": {"name": "r²SCAN+rVV10 without spin–orbit coupling or phonons, as the bare bands' conductivity masses, averaged over each edge's carriers at 300 K", "program": "The DFT code and BoltzTraP2 26.3.1", "known_error": "In our tests against HSE06 with spin–orbit coupling, r²SCAN's mean masses were 8% off for the electrons of 12 semiconductors and 13% off for the holes of nine, which were mostly too light."}, "notes": ["A carrier's mass is the harmonic mean over directions.", "The distance to the next band is the least at one k-point, among the states within 0.1 eV of the edge.", "Spin–orbit coupling on its heavy atoms can change the masses markedly.", "Coordinates of k are in the reciprocal axes of the conventional cell.", "The remaining notes are on the crystal's structure and ground state.", "In our tests on compounds of Rh, Ir, Pd, Pt or Au with oxygen or a halogen, the gap in r²SCAN+rVV10 was typically 30 to 50% narrower than HSE06's, which may itself be too wide."], "values": {"electron_mass_mₑ": 0.61, "electron_masses_by_direction_mₑ": {"at 24° from [11−1]": 0.3, "at 27° from [1−10]": 0.94, "at 11° from c": 2.1}, "electron_mass_within_layers_mₑ": 0.52, "electron_density_of_states_mass_mₑ": 0.83, "effective_density_of_conduction_states_at_300_K_per_cm3": 1.9e+19, "conduction_bottom_at": "zone-boundary point k = (0.5, 0, 0)", "distance_to_the_next_conduction_band_eV": 0.21, "hole_mass_mₑ": 1.6, "hole_masses_by_direction_mₑ": {"at 14° from [1−1−1]": 1.0, "at 14° from [1−11]": 1.9, "at 18° from [110]": 2.4}, "hole_mass_within_layers_mₑ": 1.8, "hole_density_of_states_mass_mₑ": 3.2, "effective_density_of_valence_states_at_300_K_per_cm3": 1.4e+20, "valence_top_at": "near k = (0.18, −0.26, 0.13)", "distance_to_the_next_valence_band_eV": 0.08}, "structure": {"cell": {"a": 3.966, "b": 6.757, "c": 7.719, "alpha": 72.8, "beta": 84.68, "gamma": 83.41}, "sites": [["Pt", "2i", 0.2204, 0.2486, -0.0008], ["Te", "2i", 0.315, 0.9929, 0.8093], ["Cl", "2i", 0.1667, 0.4823, 0.1887], ["Cl", "2i", 0.3225, 0.784, 0.4368]], "relaxed_in": "r²SCAN+rVV10", "starting_structure": "a calculated one from the Alexandria database"}, "ground_state": {"method": "r²SCAN+rVV10", "program": "dft", "energy_above_hull_meV_per_atom": 1, "magnetic_order": "none"}, "run_times": {"this_property": ["r²SCAN+rVV10 single point with band energies, 5 runs (8 atoms, 54 k-points): from 7 s (bands at 146 k-points) to 17 s (bands at 320 k-points) on 16 vCPUs (Intel Xeon), summing to 52 s.", "BoltzTraP2, band interpolation and Boltzmann transport (8 atoms, 4 bands, 670 irreducible k-points): 13 s on 4 vCPUs (AMD EPYC).", "Together these used 15 vCPU-minutes."]}}